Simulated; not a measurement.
{"formula": "CdS", "space_group": "P6_3mc", "property": "point defect", "of": {"defect": "N on S's site"}, "method": {"name": "r²SCAN+rVV10 supercell at one k-point, searched from several starting structures in PBEsol, corrected for its size, and set against HSE06's band edges, with the energies of the states that are stable or nearly so from a larger supercell of 96 atoms", "program": "VASP 6.6.1, with our DFT code for the band edges and the permittivity, and pydefect 0.10.1 for the correction", "known_error": "Twenty-four acceptors' levels were 0.26 eV from measured ones on average, and mostly too deep; formation energies were 0.5 eV off for Schottky and Frenkel pairs, nearly all in halides, and a like calculation of neutral oxygen vacancies was 0.8 eV off; those tests had no larger supercell, with which 21 acceptors' error fell from 0.22 to 0.16 eV."}, "notes": ["Charges from +3 to −1 were calculated, in a supercell of 48 atoms whose images lie 10.7 Å apart. There, at one mean-value k-point, away from Γ, VASP relaxed 24 defect structures with PBEsol, and then, with r²SCAN+rVV10, the best at each charge that the defect held. A relaxation stops, often at its first step in the second functional, once it is predicted to gain under 4 meV more in the first or 8 meV in the second, and that gain is counted. One that runs out of steps may have up to 50 meV left. The size correction (after Kumagai and Oba) uses a static permittivity of 8.5 to 9.1 by axis.", "N₂ is taken as no richer than at 1000 K and 1 bar, and all else is at 0 K.", "The remaining notes are on the crystal's structure and ground state.", "The gap in r²SCAN+rVV10 is typically 20 to 30% too narrow, by our tests."], "caution": "Some of these results are doubtful; see the notes after them.", "values": {"host_band_gap_eV": 2.23, "stable_charges": null, "transition_levels": [{"charges": "+2/+1", "above_valence_band_eV": null, "below_conduction_band_eV": null}, {"charges": "+1/0", "above_valence_band_eV": null, "below_conduction_band_eV": null}, {"charges": "0/-1", "above_valence_band_eV": 0.64, "below_conduction_band_eV": 1.59}], "formation_energy_with_fermi_level_at_valence_band_top_eV": {"+3": 3.29, "+2": 2.94, "+1": null, "0": 3.45, "-1": 4.09}, "formation_energy_with_fermi_level_in_mid_gap_eV": 2.97, "growth_for_these_energies": {"favours_the_defect": "most", "chemical_potentials_from_elements_at_0_K_eV": {"N": -1.03, "S": -1.57}, "in_equilibrium_with": ["elemental Cd", "N₂ gas at 1000 K and 1 bar"]}, "unpaired_electrons": {"+2": 1, "+1": 0, "0": 1, "-1": 0}, "capture_of_a_carrier": {"charge_before": 0, "captures": "electron", "zero_phonon_line_eV": 1.59, "relaxation_energy_eV": 0.19, "mean_phonon_energy_meV": null, "huang_rhys_factor": null, "classical_barrier_to_nonradiative_capture_eV": null, "emission_peak_if_radiative_eV": 1.4, "emission_width_at_300_K_eV": 0.23}}, "structure": {"cell": {"a": 4.145, "c": 6.733}, "sites": [["Cd", "2b", "1/3", "2/3", 0], ["S", "2b", "1/3", "2/3", 0.377]], "relaxed_in": "r²SCAN+rVV10", "starting_structure": "a measured one from the Crystallography Open Database"}, "ground_state": {"method": "r²SCAN+rVV10", "program": "our DFT code", "energy_above_hull_meV_per_atom": 0, "magnetic_order": "none"}, "notes_on_the_results": {"notes": ["Aligned by the mean electrostatic potential, HSE06's valence-band top lies 0.37 eV below r²SCAN+rVV10's, and its conduction-band bottom 0.26 eV above r²SCAN+rVV10's, whose gap is 1.60 eV with the supercell's settings. Unless it is said below, a deep level stays put while those edges move, so its depth changes by that edge's shift.", "With r²SCAN+rVV10, VASP also relaxed the states that are stable or nearly so in a larger supercell, of 96 atoms whose images lie 13.5 Å apart, and corrected them likewise. That changed their energies by +0.15 eV at +3, +0.12 eV at +2, +0.12 eV at +1, −0.02 eV at 0, −0.02 eV at 0 with the hole trapped and −0.02 eV at −1. The results include those changes, while the structures, the relaxation that follows a capture and any other state's energy are the first cell's. Counting from the valence-band top, the first cell alone gave (+2/0) at 0.32 eV; (0/−1) at 0.64 eV. Not all of that is settled.", "At a charge of −1, it has 4 Cd at 2.17 Å, where S had 4 Cd at 2.53 Å. At a charge of 0, with one unpaired electron and 45% of the atoms' spin on one N, it has 4 Cd at 2.19 to 2.24 Å, where S had 4 Cd at 2.53 Å. At a charge of +2, with one unpaired electron and 86% of the atoms' spin on one N and one S, it has 1 S at 1.68 Å and 3 Cd at 2.31 to 2.38 Å, where S had 4 Cd at 2.53 Å, and lies 1.4 Å off the site, and one S atom has moved 1.4 Å towards the defect's site.", "At a charge of +3 it or the atoms near it can rearrange, but the best such structure that was found misses being stable by 0.35 eV where it comes nearest: it has 1 S at 1.58 Å and 2 Cd at 2.22 to 2.25 Å, where S had 4 Cd at 2.53 Å, and lies 1.1 Å off the site, and one S atom has moved 2.0 Å towards the defect's site.", "At a charge of 0 the defect can capture an electron from the conduction-band bottom, which frees 1.59 eV. The atoms then move, by 1.5 amu^½ Å in mass-weighted distance, and give 0.19 eV to phonons, so the emission peaks at 1.40 eV. Of that relaxation, 0.11 eV is the correction for the cell's size, mostly for the ions' polarisation beyond it. The motion and its forces are only those within the cell. They relax too little within the cell for the phonons' energy to be told from noise, but by a classical estimate the band is 0.23 eV wide at half its height at 300 K. As it came, that energy is 32 meV, for a Huang–Rhys factor of 5.9, which is only for information. The two states' parabolas cross 2.6 eV up, which is the classical barrier to capture without light. Any error in HSE06's gap passes into these energies. With so little relaxation the barrier can't be told from noise either. In our tests in GaN, this method's emission peaks were 0.15 to 0.9 eV too low.", "The closed shell at a charge of +1 came out unstable beside a stable open one, from whose structure it wasn't started. So a lower form or spin of it may have been missed, and its energy and levels aren't settled.", "These numbers aren't settled, and are only for information. The charges that came out stable are +2, 0 and −1. With the Fermi level at the valence-band top, the formation energy came out at 3.49 eV at a charge of +1. Counted from the valence-band top, the runs put the level (+2/0) at 0.26 eV.", "Its structure at a charge of +1 isn't described here, and may differ by bonds that are broken or made. Only the nearest neighbours are listed, so longer bonds may be left out."]}, "run_times": {"this_property": ["Our DFT code, r²SCAN single point, 2 runs (4 atoms): 6 s (144 k-points) and 8 s (486 k-points) on 4 vCPUs (AMD EPYC).", "Our DFT code, r²SCAN single point with band energies, 3 runs (4 atoms): from 5 s (144 k-points, bands at 3 k-points) to 6 s (245 k-points, bands at 4 k-points) on 4 vCPUs (AMD EPYC), summing to 17 s.", "Our DFT code, HSE06 single point (4 atoms, 144 k-points): 10 s on 16 vCPUs (AMD EPYC).", "Our DFT code, r²SCAN DFPT Γ-point phonons, permittivity and Born charges with their ground state (4 atoms, 196 k-points, 600-point k-mesh for the density and further k-points of its own for the field's response): 61 s on 4 vCPUs (AMD EPYC).", "pydefect, finite-size charge corrections, 35 runs: 2 to 4 s each on 4 vCPUs, summing to 78 s.", "Its runs, timed or not, include those on the perfect crystal, and any on an element, but not those behind its hull of competing phases."]}}